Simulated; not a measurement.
{"formula": "La2ZnSi3", "space_group": "Fmmm", "property": "plasma frequency and Fermi velocity", "method": {"name": "r²SCAN", "program": "The DFT code and BoltzTraP2 26.3.1", "known_error": "In our tests on 28 metals, its plasma frequencies missed the measured ones by 13% in the median and were mostly too high, most of all in the magnets Fe and FeSn, at 1.7 and 2.6 times the measured."}, "caution": "Some of these results are doubtful; see the notes after them.", "structure": {"cell": {"a": 8.221, "b": 8.967, "c": 14.222}, "sites": [["La", "8f", 0.25, 0.25, 0.25], ["La", "8h", 0, 0.2444, 0], ["Zn", "8i", 0, 0, 0.3339], ["Si", "8i", 0, 0, 0.1667], ["Si", "16n", 0.2501, 0, 0.0833]], "relaxed_in": "r²SCAN", "starting_structure": "a calculated one from the Alexandria database"}, "values": {"plasma_frequency_eV": null, "rms_fermi_velocity_1e5_m_per_s": null, "resistivity_times_mean_free_path_1e-16_ohm_m2": null}, "ground_state": {"method": "r²SCAN", "program": "dft", "energy_above_hull_meV_per_atom": 0, "magnetic_order": "none"}, "notes_on_the_results": {"notes": ["The sums over the Fermi surface are at 300 K, without spin–orbit coupling. The plasma frequency is Drude's, unscreened. All electrons are taken to have one mean free path λ, which isn't calculated. Correlations that make electrons heavier are left out. The figures below failed a check, so they are only a guide, and aren't given as values.", "The plasma frequency is 2.81 eV along c, 2.69 along a and 2.04 along b, with a root mean square of 2.54. The root-mean-square velocity is 5.05 × 10⁵ m/s. On their own k-mesh, these sums have 0.21 states per eV and atom at the Fermi level.", "The resistivity times λ is 33.3 × 10⁻¹⁶ Ω m² along c, 36.9 along a and 61.1 along b, with a harmonic mean of 40.8.", "These figures fail our check of the slopes at some points, where the interpolated ones are about 7% too shallow."]}, "run_times": {"this_property": ["r²SCAN single point with band energies, 24 runs (12 atoms, 192 k-points): from 10 s (bands at 62 k-points) to 88 s (bands at 1,876 k-points) on 16 vCPUs, summing to 19 min.", "BoltzTraP2, band interpolation and Boltzmann transport, 5 runs (12 atoms, 6 bands): from 4 s (62 irreducible k-points) to 53 s (2,533 irreducible k-points) on 4 vCPUs (AMD EPYC), summing to 74 s.", "BoltzTraP2, band interpolation and Boltzmann transport, 2 runs (12 atoms, 6 bands): 2.5 min (6,906 irreducible k-points) and 14 min (15,007 irreducible k-points) on 32 vCPUs.", "Together these used 14 vCPU-hours."]}}